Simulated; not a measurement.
{"material": "amorphous BInO₃ on 4H-SiC", "family": "amorphous insulators on GaN and silicon carbide", "design": {"channel": "4H-SiC", "host": "B", "guest": "In", "share": 0.5, "nitrogen": 0}, "what": "one cell of amorphous BInO₃", "formula": "In25B25O75", "method": "Quenched from the melt with the learned potential PET-MAD, which also gave the vibrations, and relaxed with its cell in r²SCAN (our DFT code). The gap with vibrations is from one snapshot, so its difference from the gap at rest is noisy. A gap is at Γ. It passes over one filled level for every 20 anions, and up to as many empty ones that are spread over fewer than ten atoms. The optical permittivity is from r²SCAN in VASP.", "check_against_measurements": {"summary": "Barriers for holes were compared with 18 photoemission values from three groups, mostly of simple oxides on GaN. A change of insulator within one group's values was 0.63 eV off, against 1.03 eV for predicting no change, but among the metal oxides alone it was hardly better than predicting no change. Barriers for electrons failed the same check (1.6 eV off, no better than no change), and oxynitrides, the interface's own dipole and the other properties are unchecked.", "properties": {"barrier for holes": {"bar": "missed, with an error in a change of 0.63 eV, where 0.5 was allowed and predicting no change gives 1.03", "least_change_taken_as_resolved": "0.65 eV"}}, "failed": {"barrier for electrons": "an error in a change of 1.63 eV, against a bar of 0.50 and 1.60 for predicting no change"}}, "known_limit": "Against 12 measured cases on GaN and SiC, ten of this method's conduction edges were within about 0.8 eV, as often high as low. MgO's was about 3 eV too low, and that of an oxide of Al and Ti 1.5 eV too high. So a change in the barrier for electrons between insulators was no better than predicting none.", "caveats": ["By our own rule, a cell is partly crystallised if its cations' strongest Bragg peak is over half a perfect crystal's. Glassy ones have 0.15 to 0.4 of it, and some lie between.", "The hybrid's gaps of these glasses can miss those of real films by about 2 eV either way. Silica's is 9.9 eV against a measured 8.9 (Afanas'ev and Stesmans, 2000), and MgO's barriers on GaN are 2.3 eV for holes and 0.1 for electrons, against a measured 1.2 and 2.8 (Supardan and colleagues, 2019)."], "quench_ps": 14.7, "partly_crystallised": false, "density_g_cm3": 4.664, "optical_permittivity_zz": 3.19, "gap_ev": {"r2scan": 2.511, "hse06": 3.6, "dielectric_dependent_pbe0": 4.977, "dielectric_dependent_pbe0_with_vibrations": 4.883}, "cations": {"B": {"anions_around": 3.04, "median_bond_angstrom": 1.375}, "In": {"anions_around": 5.32, "median_bond_angstrom": 2.142}}, "largest_force_left_ev_angstrom": 0.055, "structure_from_learned_potential": {"lattice_angstrom": [[11.571, 0.0, 0.0], [0.0, 11.571, 0.0], [0.0, 0.0, 11.571]], "sites_fractional": [["B", 0.5757, 0.7485, 0.5472], ["O", 0.8899, 0.1984, 0.33], ["O", 0.7023, 0.5519, 0.5572], ["O", 0.0313, 0.0133, 0.7149], ["B", 0.717, 0.8335, 0.6903], ["O", 0.3273, 0.7701, 0.3878], ["O", 0.0366, 0.2354, 0.1824], ["B", 0.7433, 0.4135, 0.9541], ["O", 0.309, 0.6194, 0.8949], ["In", 0.9485, 0.8782, 0.2896], ["In", 0.4205, 0.6314, 0.7556], ["O", 0.0281, 0.919, 0.4607], ["O", 0.5498, 0.4481, 0.4619], ["B", 0.3016, 0.4294, 0.6035], ["O", 0.2968, 0.3126, 0.6198], ["In", 0.1191, 0.5975, 0.153], ["O", 0.6696, 0.0432, 0.8755], ["O", 0.1244, 0.9839, 0.2997], ["O", 0.1495, 0.1009, 0.9607], ["O", 0.8367, 0.1063, 0.6018], ["O", 0.3232, 0.9221, 0.1193], ["B", 0.516, 0.043, 0.5779], ["O", 0.5584, 0.6967, 0.1778], ["In", 0.2006, 0.9663, 0.8174], ["O", 0.5677, 0.5656, 0.8413], ["B", 0.1585, 0.2092, 0.9014], ["O", 0.2548, 0.8407, 0.6946], ["O", 0.953, 0.5076, 0.0888], ["In", 0.7796, 0.3685, 0.6972], ["O", 0.4648, 0.1581, 0.5638], ["B", 0.5359, 0.0792, 0.1785], ["In", 0.7212, 0.2646, 0.3685], ["O", 0.5049, 0.9706, 0.4697], ["B", 0.181, 0.7496, 0.6974], ["B", 0.9424, 0.268, 0.2513], ["O", 0.7386, 0.216, 0.7935], ["In", 0.6453, 0.9328, 0.3694], ["B", 0.8784, 0.4248, 0.1231], ["O", 0.6282, 0.3942, 0.9407], ["O", 0.7657, 0.8453, 0.9949], ["B", 0.5229, 0.4188, 0.3485], ["In", 0.969, 0.8454, 0.6111], ["In", 0.7472, 0.6573, 0.4145], ["O", 0.483, 0.7874, 0.9115], ["O", 0.9724, 0.5196, 0.432], ["B", 0.0726, 0.7832, 0.9594], ["O", 0.2156, 0.098, 0.6964], ["B", 0.3628, 0.1768, 0.2632], ["O", 0.3909, 0.4841, 0.6523], ["In", 0.6467, 0.7066, 0.9336], ["O", 0.9703, 0.8453, 0.9576], ["O", 0.4342, 0.4757, 0.2965], ["O", 0.2906, 0.6823, 0.1637], ["O", 0.5717, 0.7335, 0.4293], ["In", 0.3377, 0.77, 0.0098], ["O", 0.1056, 0.657, 0.509], ["In", 0.2691, 0.4468, 0.9259], ["O", 0.7956, 0.329, 0.5183], ["B", 0.036, 0.3468, 0.7853], ["O", 0.0689, 0.7552, 0.7274], ["O", 0.2578, 0.2648, 0.9137], ["O", 0.3098, 0.2055, 0.1597], ["B", 0.6559, 0.626, 0.1717], ["O", 0.1335, 0.4925, 0.3035], ["B", 0.8615, 0.7958, 0.9463], ["O", 0.8945, 0.9956, 0.1681], ["In", 0.3648, 0.8641, 0.5375], ["B", 0.5452, 0.4561, 0.8828], ["O", 0.9621, 0.3426, 0.6926], ["O", 0.638, 0.0504, 0.6213], ["O", 0.7141, 0.0925, 0.4368], ["O", 0.0646, 0.3351, 0.4024], ["O", 0.5309, 0.1757, 0.8127], ["O", 0.067, 0.7559, 0.2329], ["O", 0.6828, 0.7956, 0.5814], ["O", 0.0633, 0.2412, 0.8371], ["O", 0.3595, 0.9931, 0.8877], ["O", 0.0798, 0.4474, 0.8325], ["O", 0.7948, 0.377, 0.0544], ["O", 0.3044, 0.225, 0.3548], ["O", 0.2022, 0.4466, 0.0896], ["In", 0.1964, 0.3336, 0.2315], ["In", 0.8541, 0.0644, 0.781], ["O", 0.8439, 0.6967, 0.8851], ["In", 0.3436, 0.0866, 0.0316], ["In", 0.5175, 0.9477, 0.8211], ["In", 0.0098, 0.0891, 0.0753], ["O", 0.6085, 0.3977, 0.6514], ["O", 0.4585, 0.1067, 0.2672], ["O", 0.1728, 0.8428, 0.9456], ["In", 0.4639, 0.2953, 0.7001], ["In", 0.2327, 0.8403, 0.2489], ["O", 0.579, 0.3288, 0.296], ["O", 0.6473, 0.8182, 0.7802], ["O", 0.2342, 0.6472, 0.661], ["O", 0.4482, 0.9751, 0.6596], ["O", 0.2303, 0.9838, 0.4785], ["O", 0.4409, 0.4041, 0.8624], ["O", 0.7022, 0.6049, 0.0651], ["O", 0.6387, 0.0226, 0.208], ["O", 0.7854, 0.8283, 0.3439], ["B", 0.6428, 0.1542, 0.8275], ["B", 0.7293, 0.0852, 0.555], ["O", 0.8883, 0.373, 0.2315], ["O", 0.2131, 0.4832, 0.5419], ["In", 0.953, 0.5559, 0.912], ["O", 0.8782, 0.0934, 0.9562], ["B", 0.1292, 0.9683, 0.4177], ["O", 0.8233, 0.887, 0.7026], ["B", 0.057, 0.4494, 0.3825], ["B", 0.995, 0.6245, 0.4797], ["In", 0.2874, 0.1574, 0.5243], ["B", 0.6205, 0.4684, 0.553], ["O", 0.0874, 0.1458, 0.5542], ["O", 0.0773, 0.668, 0.9833], ["O", 0.4807, 0.7314, 0.6149], ["O", 0.5213, 0.0995, 0.0661], ["O", 0.909, 0.7001, 0.5034], ["B", 0.1853, 0.5928, 0.5679], ["O", 0.8099, 0.4521, 0.8616], ["In", 0.4336, 0.6529, 0.2966], ["O", 0.7064, 0.5744, 0.2664], ["In", 0.7445, 0.0138, 0.0542], ["B", 0.1056, 0.0893, 0.6554], ["In", 0.9496, 0.2443, 0.5124]]}, "structure_after_r2scan": {"lattice_angstrom": [[11.493, -0.083, 0.027], [-0.083, 11.622, -0.003], [0.027, -0.003, 11.571]], "sites_fractional": [["B", 0.5723, 0.7467, 0.5483], ["O", 0.8909, 0.1982, 0.3309], ["O", 0.7026, 0.5509, 0.5578], ["O", 0.0321, 0.0138, 0.7136], ["B", 0.7169, 0.8314, 0.6903], ["O", 0.3275, 0.771, 0.3868], ["O", 0.0386, 0.2349, 0.1817], ["B", 0.7419, 0.4116, 0.9548], ["O", 0.3066, 0.6176, 0.8978], ["In", 0.9479, 0.8771, 0.2886], ["In", 0.4207, 0.6341, 0.7603], ["O", 0.0283, 0.9202, 0.4604], ["O", 0.5477, 0.4481, 0.4622], ["B", 0.3062, 0.434, 0.6013], ["O", 0.2997, 0.317, 0.6151], ["In", 0.1178, 0.597, 0.154], ["O", 0.6691, 0.0425, 0.8731], ["O", 0.1233, 0.9826, 0.2967], ["O", 0.1497, 0.1, 0.9599], ["O", 0.8376, 0.1074, 0.6016], ["O", 0.3234, 0.9219, 0.1188], ["B", 0.515, 0.0434, 0.5791], ["O", 0.5616, 0.6963, 0.1785], ["In", 0.2018, 0.967, 0.8151], ["O", 0.5672, 0.5638, 0.8439], ["B", 0.1574, 0.2082, 0.9011], ["O", 0.2441, 0.8416, 0.6879], ["O", 0.9516, 0.5077, 0.0892], ["In", 0.7796, 0.3685, 0.6969], ["O", 0.4658, 0.1584, 0.5652], ["B", 0.537, 0.0782, 0.1782], ["In", 0.7224, 0.2671, 0.369], ["O", 0.5044, 0.9708, 0.4706], ["B", 0.1738, 0.7468, 0.6977], ["B", 0.9441, 0.2667, 0.2507], ["O", 0.7392, 0.216, 0.7931], ["In", 0.6452, 0.936, 0.3701], ["B", 0.8777, 0.423, 0.1232], ["O", 0.6257, 0.3927, 0.9421], ["O", 0.7633, 0.8442, 0.9952], ["B", 0.5231, 0.4201, 0.348], ["In", 0.9698, 0.8459, 0.611], ["In", 0.7469, 0.6605, 0.4176], ["O", 0.4796, 0.7825, 0.9073], ["O", 0.9768, 0.519, 0.4356], ["B", 0.0712, 0.7836, 0.9582], ["O", 0.2182, 0.0999, 0.6958], ["B", 0.366, 0.1793, 0.2608], ["O", 0.3937, 0.4884, 0.6548], ["In", 0.6443, 0.7047, 0.9368], ["O", 0.9692, 0.8455, 0.9564], ["O", 0.4342, 0.4761, 0.2955], ["O", 0.2906, 0.6825, 0.1645], ["O", 0.5685, 0.7291, 0.431], ["In", 0.3347, 0.7695, 0.0095], ["O", 0.1106, 0.6597, 0.5084], ["In", 0.2657, 0.4457, 0.9262], ["O", 0.7978, 0.3301, 0.5185], ["B", 0.0351, 0.3457, 0.7876], ["O", 0.061, 0.7492, 0.7282], ["O", 0.2573, 0.2649, 0.9115], ["O", 0.3132, 0.2065, 0.1574], ["B", 0.6589, 0.6253, 0.1726], ["O", 0.1369, 0.4943, 0.304], ["B", 0.8595, 0.7953, 0.9461], ["O", 0.8926, 0.9929, 0.167], ["In", 0.3618, 0.8652, 0.5364], ["B", 0.5435, 0.4544, 0.8844], ["O", 0.963, 0.3424, 0.6937], ["O", 0.6376, 0.0502, 0.6225], ["O", 0.7123, 0.0959, 0.438], ["O", 0.0676, 0.3362, 0.4024], ["O", 0.5296, 0.1759, 0.8141], ["O", 0.0652, 0.7545, 0.2339], ["O", 0.6819, 0.7923, 0.5817], ["O", 0.0617, 0.2394, 0.8372], ["O", 0.3611, 0.9891, 0.8883], ["O", 0.0783, 0.4453, 0.8375], ["O", 0.793, 0.3749, 0.0549], ["O", 0.3087, 0.229, 0.3522], ["O", 0.2011, 0.4465, 0.0908], ["In", 0.2001, 0.3354, 0.2322], ["In", 0.854, 0.0655, 0.7803], ["O", 0.841, 0.696, 0.886], ["In", 0.3449, 0.085, 0.0309], ["In", 0.5185, 0.9442, 0.8186], ["In", 0.0099, 0.0878, 0.0763], ["O", 0.6083, 0.3949, 0.6502], ["O", 0.4607, 0.1088, 0.2668], ["O", 0.1727, 0.8424, 0.9417], ["In", 0.4623, 0.2947, 0.7028], ["In", 0.2326, 0.8396, 0.2494], ["O", 0.5818, 0.3322, 0.2952], ["O", 0.6469, 0.8151, 0.7807], ["O", 0.2301, 0.6449, 0.667], ["O", 0.4454, 0.9754, 0.6601], ["O", 0.2323, 0.9874, 0.4734], ["O", 0.4384, 0.4023, 0.8635], ["O", 0.7027, 0.6018, 0.0652], ["O", 0.6383, 0.0203, 0.2077], ["O", 0.7846, 0.8318, 0.3493], ["B", 0.642, 0.1538, 0.8272], ["B", 0.7291, 0.0868, 0.5555], ["O", 0.8891, 0.3701, 0.2304], ["O", 0.2207, 0.4883, 0.537], ["In", 0.9512, 0.557, 0.9124], ["O", 0.8791, 0.0925, 0.9555], ["B", 0.1294, 0.9698, 0.4152], ["O", 0.8227, 0.8882, 0.701], ["B", 0.0609, 0.4506, 0.3842], ["B", 0.999, 0.6255, 0.4795], ["In", 0.289, 0.1606, 0.5213], ["B", 0.6196, 0.4676, 0.553], ["O", 0.09, 0.1475, 0.5538], ["O", 0.0747, 0.6698, 0.9854], ["O", 0.4762, 0.7339, 0.6166], ["O", 0.5244, 0.0983, 0.0654], ["O", 0.9124, 0.7002, 0.5018], ["B", 0.1888, 0.5947, 0.568], ["O", 0.8089, 0.4508, 0.8621], ["In", 0.4335, 0.653, 0.2966], ["O", 0.7122, 0.578, 0.2675], ["In", 0.743, 0.0125, 0.0521], ["B", 0.1077, 0.0908, 0.6548], ["In", 0.9516, 0.2449, 0.5131]]}, "run_times": ["r²SCAN and HSE06 on the channel's crystal in our DFT code (8 atoms): 8 s on 16 vCPUs (Intel Xeon).", "melt, quench and vibrations of the glass with PET-MAD, 6 runs (125 atoms): 1,385 to 3,505 s each on 4 vCPUs (AMD EPYC, Intel Xeon).", "r²SCAN relaxation of the glass in our DFT code, 6 runs (125 atoms): 205 to 581 s each on 16 vCPUs (AMD EPYC, Intel Xeon).", "levels of the glass in our DFT code, once with HSE06 and twice with dielectric-dependent PBE0, 6 runs (125 atoms): 385 to 1,865 s each on 16 vCPUs (AMD EPYC, Intel Xeon).", "melt and quench of the insulator on the channel with PET-MAD, 10 runs (295 atoms): 1,582 to 6,451 s each on 16 vCPUs (AMD EPYC).", "r²SCAN relaxation of the stack in our DFT code, 10 runs (391 atoms): 190 to 1,084 s each on 16 vCPUs (AMD EPYC, Intel Xeon)."]}